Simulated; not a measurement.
{"formula": "Cd2TeSe", "space_group": "P-4m2", "property": "Seebeck coefficient against doping and temperature", "of": {"carriers": "holes"}, "method": {"name": "Boltzmann equation at a constant relaxation time, on HSE06's bands with spin–orbit coupling, as our own script fitted them to its levels and r²SCAN's", "program": "The DFT code and BoltzTraP2 26.3.1", "known_error": "In our tests on 16 doped crystals with gaps under 1 eV in r²SCAN, it missed 66 measured coefficients by 20 μV/K in the median, and nine in ten by under 70."}, "notes": ["BoltzTraP2 interpolated the bands from 130 k-points that symmetry leaves distinct, and misses further points near the edges by about 1 meV.", "Each mass is that of one parabolic band with as many holes and the same conductivity or Seebeck coefficient.", "The values without an axis are for grains of all orientations side by side.", "While one sign of carrier conducts, the coefficient depends on how the relaxation time changes with energy, and not on its length. The second set of values has scattering in proportion to the density of states, which in doped crystals missed measurements by more, nearly always falling short, and sometimes had the wrong sign.", "Doping only moves the Fermi level in the static crystal's bands, which is crude at 10²¹ per cm³. Phonon drag and polarons are left out, and whether the crystal can be so doped or so heated isn't calculated.", "The remaining notes are on the crystal's structure and ground state.", "Without spin–orbit coupling, a narrow gap in r²SCAN+rVV10 of a compound of Sb, Te, Hg or Tl can be too wide as well as too narrow.", "With spin–orbit coupling a gap in r²SCAN+rVV10 is usually too narrow, so it needn't be nearer the real one than the gap without."], "caution": "Some of these results are doubtful; see the notes after them.", "values": {"net_doping_per_cm3": [1e+18, 1e+19, 1e+20, 1e+21], "seebeck_coefficient_microvolt_per_K": {"300 K": [414, 237, 114, 33], "600 K": [558, 364, 191, 71], "900 K": [630, 436, 249, 107]}, "seebeck_coefficient_with_scattering_by_density_of_states_microvolt_per_K": {"300 K": [295, 125, 56, 6], "600 K": [440, 250, 110, 18], "900 K": [484, 328, 158, 35]}, "seebeck_coefficient_by_axis_microvolt_per_K": {"a": {"300 K": [403, 228, 112, 34], "600 K": [553, 360, 190, 74], "900 K": [630, 435, 250, 114]}, "c": {"300 K": [450, 265, 119, 31], "600 K": [572, 376, 194, 63], "900 K": [631, 436, 245, 90]}}, "conductivity_over_relaxation_time_1e18_per_ohm_m_s": {"300 K": [0.054, 0.5, 4.2, 34], "600 K": [0.043, 0.43, 4.0, 33], "900 K": [0.039, 0.39, 3.8, 32]}, "conductivity_over_relaxation_time_by_axis_1e18_per_ohm_m_s": {"a": {"300 K": [0.062, 0.55, 4.3, 35], "600 K": [0.046, 0.45, 4.2, 35], "900 K": [0.041, 0.41, 3.9, 34]}, "c": {"300 K": [0.038, 0.38, 3.8, 31], "600 K": [0.037, 0.37, 3.7, 30], "900 K": [0.035, 0.35, 3.4, 27]}}, "undoped_seebeck_coefficient_microvolt_per_K": {"600 K": -669, "900 K": -443}, "undoped_seebeck_coefficient_with_scattering_by_density_of_states_microvolt_per_K": {"600 K": -938, "900 K": -629}, "undoped_seebeck_coefficient_by_axis_microvolt_per_K": {"a": {"600 K": -646, "900 K": -428}, "c": {"600 K": -716, "900 K": -473}}, "undoped_conductivity_over_relaxation_time_1e18_per_ohm_m_s": {"600 K": 5.6e-05, "900 K": 0.0041}, "undoped_conductivity_over_relaxation_time_by_axis_1e18_per_ohm_m_s": {"a": {"600 K": 5.7e-05, "900 K": 0.0041}, "c": {"600 K": 5.6e-05, "900 K": 0.0041}}, "undoped_carriers_of_each_sign_per_cm3": {"600 K": 210000000000000.0, "900 K": 1.6e+16}, "fermi_level_below_the_valence_band_top_eV": {"300 K": [-0.05, 0.01, 0.11, 0.36], "600 K": [-0.18, -0.06, 0.08, 0.35], "900 K": [-0.34, -0.16, 0.03, 0.33]}, "conductivity_mass_in_electron_masses": {"300 K": [0.52, 0.57, 0.68, 0.83], "600 K": [0.65, 0.66, 0.7, 0.86], "900 K": [0.72, 0.72, 0.75, 0.89]}, "seebeck_mass_in_electron_masses": {"300 K": [0.54, 0.61, 0.91, 1.1], "600 K": [0.83, 0.85, 0.96, 1.2], "900 K": [0.98, 0.99, 1.0, 1.3]}, "highest_power_factor_over_relaxation_time_1e10_W_per_m_K2_s": {"300 K": 5.6, "600 K": 17, "900 K": 36}, "doping_at_that_power_factor_per_cm3": {"300 K": 2e+20, "600 K": 3e+20, "900 K": 1e+21}, "seebeck_coefficient_at_that_power_factor_microvolt_per_K": {"300 K": 92, "600 K": 118, "900 K": 107}, "with_a_coefficient_of_at_least_100_microvolt_per_K": {"highest_power_factor_over_relaxation_time_1e10_W_per_m_K2_s": {"300 K": 5.6}, "doping_at_that_power_factor_per_cm3": {"300 K": 1e+20}, "seebeck_coefficient_at_that_power_factor_microvolt_per_K": {"300 K": 100}}, "gap_of_these_bands_eV": 1.11}, "structure": {"cell": {"a": 4.47, "c": 6.284}, "sites": [["Cd", "2g", 0, 0.5, 0.2679], ["Te", "1a", 0, 0, 0], ["Se", "1c", 0.5, 0.5, 0.5]], "relaxed_in": "r²SCAN+rVV10", "starting_structure": "a calculated one from the Materials Project"}, "ground_state": {"method": "r²SCAN+rVV10", "program": "dft", "energy_above_hull_meV_per_atom": 15, "magnetic_order": "none"}, "notes_on_the_results": {"notes": ["The bands are r²SCAN's, corrected by a fit to HSE06's own levels at 42 k-points. Near the edges the fit misses a point that is left out of it by about 1 meV, on average.", "The bands have a gap of 1.11 eV, against a gap of 0.75 eV in r²SCAN with spin–orbit coupling.", "Within 0.3 eV of their top, the valence bands have maxima at Γ (one valley) and at Γ (one valley, 0.09 eV lower).", "The undoped values hang on the gap, and the coefficient above all on the assumption that electrons and holes have the same relaxation time. At 600 and 900 K they hold only for a perfect crystal, since a real one's defects can outnumber so few carriers. At 600 K the coefficient can be tens of μV/K off, since the sums count no state over 18 kT from the Fermi level. At 300 K the gap is too wide for the sums to give them.", "The highest power factor is sought among the dopings of 10¹⁷ to 10²¹ per cm³ that give the coefficient the carriers' own sign, and leave the Fermi level within 0.5 eV of the gap. At 900 K it is still rising at one of those limits. At 300 K its coefficient is under 100 μV/K in size, so the carriers' own conduction of heat would leave a poor thermoelectric."]}, "run_times": {"this_property": ["r²SCAN single point, 2 runs (4 atoms): 7 s (72 k-points) and 9 s (294 k-points) on 4 vCPUs (AMD EPYC).", "r²SCAN single point with band energies, 2 runs (4 atoms, 245 k-points): 7 s (bands at 3 k-points) and 16 s (bands at 100 k-points) on 4 vCPUs (AMD EPYC).", "r²SCAN+SOC single point with band energies, 4 runs (4 atoms, 150 k-points): from 14 s (bands at 12 k-points) to 24 s (bands at 37 k-points) on 4 vCPUs (AMD EPYC), summing to 75 s.", "r²SCAN+SOC single point with band energies (4 atoms, 150 k-points, bands at 64 k-points): 11 s on 16 vCPUs (AMD EPYC).", "Gaussian-process model of a hybrid's correction to the bands, 3 runs: 1 to 2 s each on 4 vCPUs (AMD EPYC), summing to 5 s.", "HSE06+SOC single point with band energies, 2 runs (4 atoms, 75 k-points, light settings): 82 s (bands at 12 k-points) and 96 s (bands at 18 k-points) on 16 vCPUs (AMD EPYC).", "BoltzTraP2, band interpolation and Boltzmann transport (4 atoms, 8 bands, 130 irreducible k-points): 13 s on 4 vCPUs (AMD EPYC).", "BoltzTraP2, band interpolation and search for valleys (4 atoms, 8 bands, 130 irreducible k-points): 13 s on 4 vCPUs (AMD EPYC).", "Together these used 60 vCPU-minutes."]}}